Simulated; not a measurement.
{"formula": "NaCdAsO4", "space_group": "Pnma", "property": "electric field gradients and quadrupole couplings", "method": {"name": "r²SCAN", "program": "dft", "known_error": "In our tests on 74 crystals, 83 quadrupole couplings of various elements lay typically 10% from the measured ones, and within 25% four times in five, though small ones can be far off."}, "notes": ["The gradients are for atoms at rest. Vzz is the tensor's principal value of largest size. A coupling is the size of eQVzz/h, for the isotope's tabulated quadrupole moment Q (Stone, IAEA, INDC(NDS)-0833, 2021). A site's number counts its element's sites in the structure's order.", "The remaining notes are on the crystal's structure and ground state.", "The gap in r²SCAN is typically 20 to 30% too narrow, by our tests."], "structure": {"cell": {"a": 11.174, "b": 6.562, "c": 5.226}, "sites": [["Na", "4a", 0, 0, 0], ["Cd", "4c", 0.2182, 0.25, 0.4889], ["As", "4c", 0.3996, 0.25, 0.9348], ["O", "4c", 0.0402, 0.25, 0.6858], ["O", "4c", 0.3964, 0.25, 0.2559], ["O", "8d", 0.1714, 0.5486, 0.2934]], "relaxed_in": "r²SCAN", "starting_structure": "a measured one from the Crystallography Open Database"}, "values": {"sites": {"Na": {"Vzz_1e21_V_per_m2": 1.08, "asymmetry": 0.48, "isotope": "23Na", "quadrupole_coupling_size_MHz": 2.71, "highest_NQR_line_MHz": 1.4}, "Cd": {"Vzz_1e21_V_per_m2": 6.95, "asymmetry": 0.1}, "As": {"Vzz_1e21_V_per_m2": -3.01, "asymmetry": 0.6, "Vzz_axis": "towards a neighbouring O", "isotope": "75As", "quadrupole_coupling_size_MHz": 22.6, "highest_NQR_line_MHz": 12.0}, "O1": {"Vzz_1e21_V_per_m2": 12.9, "asymmetry": 0.24, "isotope": "17O", "quadrupole_coupling_size_MHz": 8.01, "highest_NQR_line_MHz": 2.38}, "O2": {"Vzz_1e21_V_per_m2": 13.3, "asymmetry": 0.26, "isotope": "17O", "quadrupole_coupling_size_MHz": 8.25, "highest_NQR_line_MHz": 2.44}, "O3": {"Vzz_1e21_V_per_m2": 11.8, "asymmetry": 0.43, "isotope": "17O", "quadrupole_coupling_size_MHz": 7.3, "highest_NQR_line_MHz": 2.12}}}, "ground_state": {"method": "r²SCAN", "program": "dft", "energy_above_hull_meV_per_atom": 0, "magnetic_order": "none"}, "notes_on_the_results": {"notes": ["By Löwdin's projections, As's p orbital along the axis of Vzz holds 0.68 electrons, and the two across it 0.69 each on average. These counts move charge from anions to cations, so they compare only between sites with like neighbours, and to about 0.03 electron. In our tests an imbalance of under 0.2 electron followed the gradient poorly."]}, "run_times": {"this_property": ["r²SCAN single point with electric field gradients (28 atoms, 108 k-points): 8 s on 16 vCPUs (AMD EPYC).", "r²SCAN single point (28 atoms, 108 k-points): 16 s on 16 vCPUs (AMD EPYC).", "Together these used 6.4 vCPU-minutes."]}}